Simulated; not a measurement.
{"conductor": "PtAl2 (fluorite)", "grain_boundary": "asymmetric 48.9° boundary (1 -4 0)/(-10 -2 7) (Σ51)", "series": ["Asymmetric high-angle grain boundaries in PtAl2 (fluorite)", "The asymmetric 48.9° boundary (1 -4 0)/(-10 -2 7) (Σ51) in cubic conductors"], "method_of_the_energies": "Plane-wave PAW DFT in our DFT code, at 0 K, without vibrations or spin–orbit coupling. The periodic cell has 393 atoms, and two boundaries about 16 Å apart, which an inversion makes alike. r²SCAN relaxed its atoms (to 0.015 eV/Å, on a coarser mesh, and without the program's test for saddles) and its third vector. The energies are single points on a mesh of 10 k-points in the whole zone, in a single layer along the normal, with a Gaussian smearing of 0.15 eV extrapolated to none, and with the search for lower electronic states on. Those in PBEsol and RPBE are on r²SCAN's structures, scaled evenly to each method's own bulk volume. The plane waves fade out smoothly around 570 eV in r²SCAN, 450 eV in PBEsol and 450 eV in RPBE. The boundary's energy is the excess over the perfect crystal, on the same k-points in the plane, so that much of their error cancels.", "method_of_the_resistance": "Landauer transmission at zero bias between two semi-infinite perfect crystals, from plane-wave PAW DFT in our DFT code, in r²SCAN, PBEsol, LAK (the meta-GGA of Lebeda, Aschebrock and Kümmel) and PBEsol+SOC (with spin–orbit coupling), all on one structure. The junction's potential comes from a slab of 578 atoms, with about 15 Å or more of each crystal, k-points that span 38 Å or more, a Gaussian smearing of 0.1 eV and no search for lower electronic states. Each crystal's potential comes from a bulk run of its own. The plane waves fade out smoothly around 570 eV in r²SCAN, 330 eV in PBEsol, 570 eV in LAK and 330 eV in PBEsol+SOC. The conductance per area, G, is averaged over the electrons' energies at 300 K, with the atoms at rest, and is summed over 34 inequivalent k-points in r²SCAN, on a fixed mesh of 8×8. With G₁ and G₂ the perfect crystals' ballistic conductances, the specific resistance is 1/G − (1/G₁ + 1/G₂)/2, a formula that takes the arriving electrons' directions to be randomised. 1 fΩ m² is 10⁻¹⁵ Ω m². The junction is one boundary of the periodic cell, cut midway to the next on each side, and not relaxed again. The program's second, refined self-consistent run was left out.", "structure_found_by": "Learned potentials only proposed the structures. 4 independent searches, and one more from their best, made 8,545 trials on the learned NEP89 and PET-MAD-XS, many with annealing, that varied the grains' slide and the boundary's number of atoms, and exchanged unlike atoms, at the crystal's own composition. The learned PET-MAD ranked the best, and another learned potential annealed the lowest again. r²SCAN relaxed 27 candidates, and this is the lowest that ended soundly, as the relaxation's mesh ranked them. No larger repeat was tried, and the search kept the boundary to a layer about 10 Å thick.", "tests": "These tests began from our usual meshes, which have a single layer of k-points along the normal. We tested one randomly drawn high-angle boundary in each of nine conductors, in r²SCAN. Grains about 1.7 times as thick changed the energy by at most 3%. Outside MoSi2, they changed the resistance by 4% in Cu and by under 2% in the rest. In six, 18 Å of each crystal in place of 11, and a finer sum over k-points, each changed the resistance by under 1%. MoSi2's changed by 7% with a longer slab and by 2% with a finer sum. Searches twice as long, from other seeds, changed the energy by at most 1.9% for eight boundaries in elemental metals and eight in compounds, but two of their resistances by 5 and 9%. For one boundary each in CoAl, RhAl, IrAl, NiSi and NiSi2, 22 Å of each crystal in place of 15 changed the resistance by at most 0.4%, though a crystal's potential had strayed by up to 0.5 eV. On 15 ordered grain boundaries in 11 conductors, 25 Å of each crystal in the slab changed the resistance by at most 0.5%. As a second code, SIESTA with TBtrans repeated 21 of our smaller general boundaries and faults in PBEsol, on the same structures and by the same formula. Of those, 9 had guests, and all were drawn at random. Our DFT code's whole resistance differed from SIESTA's by a median 0.9%, and by at most 19%.", "lab_check": "We found no usable measurement of the resistance of a boundary or fault in such a compound. On elemental metals' clean boundaries this method missed its lab check, as in earlier studies, since real polycrystals resisted up to several times as much. These energies haven't been compared with measurements.", "geometry": {"chosen": "At random, from the boundaries with unlike planes on the two sides that fit a small periodic cell, are turned by over 15° and lie over 10° from a symmetric one, leaving out those near Σ3 to Σ11. It stands for a general boundary, but isn't a draw from a real film's.", "lower grain": {"plane": "(1 -4 0)", "along_x": "[4 1 -3]"}, "upper grain": {"plane": "(-10 -2 7)", "along_x": "[1 -5 0]"}, "disorientation_deg": 48.9, "that_smallest_equivalent_rotation's_axis_from_the_boundary's_normal_deg": 46, "sigma": 51, "largest_strain_of_either_grain_in_the_plane_percent": 0.0, "r²SCAN_lattice_constants_A": [5.906, 5.906, 5.906]}, "energy_J_m2": {"r²SCAN": 0.98, "PBEsol": 0.87, "RPBE": 0.86}, "resistance": {"r²SCAN": {"specific_resistance_fOhm_m2": 1.01, "conductance_per_fOhm_m2": 0.4769, "perfect_crystal's_ballistic_conductance_per_fOhm_m2": {"lower grain": 0.928, "upper grain": 0.908}, "percent_of_channels_reflected": {"lower grain": 48.6, "upper grain": 47.5}, "percent_that_must_reflect_for_want_of_a_channel_at_the_same_wavevector_of_this_cell": {"lower grain": 5.0, "upper grain": 3.0}, "change_in_the_resistance_on_every_other_k_point_percent": 0.7}, "PBEsol": {"specific_resistance_fOhm_m2": 0.973, "conductance_per_fOhm_m2": 0.4848, "perfect_crystal's_ballistic_conductance_per_fOhm_m2": {"lower grain": 0.928, "upper grain": 0.907}, "percent_of_channels_reflected": {"lower grain": 47.7, "upper grain": 46.6}, "percent_that_must_reflect_for_want_of_a_channel_at_the_same_wavevector_of_this_cell": {"lower grain": 5.0, "upper grain": 3.0}, "change_in_the_resistance_on_every_other_k_point_percent": 0.8}, "LAK": {"specific_resistance_fOhm_m2": 1.02, "conductance_per_fOhm_m2": 0.4741, "perfect_crystal's_ballistic_conductance_per_fOhm_m2": {"lower grain": 0.928, "upper grain": 0.908}, "percent_of_channels_reflected": {"lower grain": 48.9, "upper grain": 47.8}, "percent_that_must_reflect_for_want_of_a_channel_at_the_same_wavevector_of_this_cell": {"lower grain": 5.0, "upper grain": 3.0}, "change_in_the_resistance_on_every_other_k_point_percent": 0.8}, "PBEsol+SOC": {"specific_resistance_fOhm_m2": 1.1, "conductance_per_fOhm_m2": 0.4435, "perfect_crystal's_ballistic_conductance_per_fOhm_m2": {"lower grain": 0.866, "upper grain": 0.863}, "percent_of_channels_reflected": {"lower grain": 48.8, "upper grain": 48.6}, "percent_that_must_reflect_for_want_of_a_channel_at_the_same_wavevector_of_this_cell": {"lower grain": 4.0, "upper grain": 4.0}, "change_in_the_resistance_on_every_other_k_point_percent": 1.9}}, "its_range_across_methods_as_percent_of_their_mean": 12.2, "resistivity_that_one_such_boundary_across_a_line_every_10_nm_would_add_uOhm_cm": {"r²SCAN": 10.1, "PBEsol": 9.73, "LAK": 10.2, "PBEsol+SOC": 11.0}, "resistance_over_that_of_a_wall_that_scatters_every_electron_at_random": {"r²SCAN": 0.93, "PBEsol": 0.89, "LAK": 0.94, "PBEsol+SOC": 0.95}, "copper_by_the_same_methods": {"of": "the same boundary", "specific_resistance_fOhm_m2": {"r²SCAN": 0.196, "PBEsol": 0.195, "LAK": 0.204}, "this_one's_over_that": {"r²SCAN": 5.2, "PBEsol": 5.0, "LAK": 5.0}}, "another_form_of_this_boundary": {"about": "In r²SCAN, the highest form on which one of the searches ended, as the relaxation's mesh ranked them.", "energy_J_m2": 1.0, "specific_resistance_fOhm_m2": 0.974}, "the_boundary": {"about": "In r²SCAN, against the perfect crystal with as many atoms. An atom is disturbed if its dozen or so nearest neighbours lie, as a root mean square, over 0.26 Å from their places on either side, where one of the wrong element counts as missing.", "repeat's_area_A2": 215.7, "excess_volume_A3_per_A2": -0.08, "disturbed_atoms_per_nm2": 44.5, "thickness_of_their_layer_A": 9.5, "change_in_pairs_within_2.76_A_per_nm2": {"Al–Al": 10.2, "Al–Pt": -8.8, "Pt–Pt": 0.0}, "shortest_distances_A": {"Al–Al": {"here": 2.61, "in_the_bulk": 2.95}, "Al–Pt": {"here": 2.41, "in_the_bulk": 2.56}, "Pt–Pt": {"here": 2.78, "in_the_bulk": 4.18}}, "roomiest_hole's_distance_to_its_atoms_A": {"here": 2.68, "in_the_bulk": 2.56}}, "structure": {"repeat_in_the_plane_A": [[15.0562, 0.0, 0.0], [4.6327, 14.3258, 0.0]], "lower_crystal": {"fills_the_heights_below_A": -0.179, "vectors_A": [[-3.4745, 4.7753, 0.0], [-11.5817, -4.7753, 0.0], [4.0536, -0.7022, 0.7162]], "atoms_A": [["Al", 4.343, 8.638, 2.148], ["Al", 5.501, 13.132, 0.0], ["Pt", 3.764, 6.39, 3.223]]}, "atoms_between_A": [["Al", 7.266, 10.719, -0.01], ["Al", 5.513, 13.126, -0.007], ["Al", 9.004, 8.344, -0.007], ["Al", 14.176, 1.199, 0.007], ["Al", 10.685, 5.982, 0.007], ["Al", 12.423, 3.607, 0.01], ["Pt", 14.175, 13.989, 0.328], ["Pt", 6.086, 4.426, 0.37], ["Pt", 17.68, 9.176, 0.371], ["Al", 1.401, 2.898, 0.697], ["Al", 3.181, 0.492, 0.697], ["Al", 9.612, 12.409, 0.705], ["Al", 14.753, 5.285, 0.721], ["Al", 11.298, 10.04, 0.732], ["Al", 13.038, 7.657, 0.738], ["Pt", 6.683, 8.48, 1.063], ["Pt", 10.11, 3.731, 1.08], ["Pt", 18.249, 13.271, 1.089], ["Al", 13.611, 11.743, 1.385], ["Al", 3.75, 4.561, 1.402], ["Al", 15.347, 9.302, 1.414], ["Al", 17.074, 6.948, 1.449], ["Al", 5.503, 2.18, 1.459], ["Al", 11.883, 14.154, 1.466], ["Pt", 7.274, 12.55, 1.762], ["Pt", 14.153, 3.034, 1.784], ["Pt", 10.742, 7.799, 1.835], ["Al", 17.692, 11.015, 2.118], ["Al", 15.903, 13.395, 2.14], ["Al", 6.071, 6.254, 2.153], ["Al", 4.375, 8.638, 2.154], ["Al", 9.523, 1.479, 2.161], ["Al", 7.807, 3.853, 2.186], ["Pt", 3.142, 2.34, 2.455], ["Pt", 11.363, 11.879, 2.514], ["Pt", 14.767, 7.1, 2.54], ["Al", 4.955, 12.683, 2.839], ["Al", 6.693, 10.305, 2.848], ["Al", 13.59, 0.784, 2.855], ["Al", 8.411, 7.909, 2.86], ["Al", 11.835, 3.149, 2.888], ["Al", 10.134, 5.538, 2.893], ["Pt", 15.308, 11.124, 3.151], ["Pt", 3.747, 6.348, 3.21], ["Pt", 7.219, 1.638, 3.316], ["Al", 2.605, 0.092, 3.51], ["Al", 9.032, 11.976, 3.515], ["Al", 14.147, 4.852, 3.565], ["Al", 0.82, 2.439, 3.59], ["Al", 10.822, 9.63, 3.637], ["Al", 12.477, 7.282, 3.65], ["Pt", 11.244, 0.879, 3.94], ["Pt", 7.788, 5.674, 3.954], ["Pt", 4.378, 10.461, 3.997], ["Al", 3.002, 4.145, 4.258], ["Al", 4.883, 1.94, 4.26], ["Al", 16.48, 6.538, 4.331], ["Al", 13.06, 11.305, 4.351], ["Al", 11.431, 13.653, 4.351], ["Al", 14.765, 8.88, 4.361], ["Pt", 0.301, 0.182, 4.622], ["Pt", 8.482, 9.752, 4.625], ["Pt", 11.884, 4.976, 4.699], ["Al", 17.021, 10.42, 4.758], ["Al", 3.793, 8.126, 4.892], ["Al", 15.341, 12.922, 5.008], ["Al", 5.528, 5.911, 5.063], ["Al", 8.945, 1.018, 5.074], ["Pt", 9.065, 13.867, 5.186], ["Al", 7.11, 3.475, 5.189], ["Pt", 15.74, 4.235, 5.424], ["Pt", 12.5, 9.143, 5.522], ["Al", 13.012, 0.207, 5.593], ["Al", 6.243, 9.946, 5.668], ["Al", 7.739, 7.548, 5.671], ["Al", 9.526, 5.084, 5.705], ["Al", 11.229, 2.712, 5.721], ["Al", 4.53, 12.337, 5.785], ["Pt", 4.594, 3.803, 6.128], ["Pt", 16.677, 8.393, 6.289], ["Al", 6.756, 13.965, 6.294], ["Pt", 13.095, 13.023, 6.294], ["Al", 8.568, 11.642, 6.353], ["Al", 11.857, 6.796, 6.382], ["Al", 15.268, 1.893, 6.539], ["Pt", 17.13, 12.098, 6.55], ["Al", 10.087, 9.307, 6.57], ["Al", 13.466, 4.326, 6.664], ["Al", 4.224, 1.388, 6.781], ["Al", 3.747, 9.916, 6.872], ["Pt", 8.945, 2.84, 6.911], ["Pt", 5.405, 7.907, 6.93], ["Al", 15.744, 6.162, 6.991], ["Al", 10.707, 13.475, 7.094], ["Al", 14.431, 8.81, 7.219], ["Al", 3.682, 6.07, 7.238], ["Pt", 9.532, 6.999, 7.347], ["Al", 2.175, 3.705, 7.349], ["Al", 12.138, 11.0, 7.452], ["Pt", 12.938, 1.975, 7.457], ["Pt", 6.376, 11.733, 7.473], ["Al", 9.286, 0.488, 7.794], ["Al", 14.976, 12.143, 7.838], ["Pt", 6.032, 5.115, 8.231], ["Al", 17.555, 13.927, 8.234], ["Pt", 2.137, 1.325, 8.251], ["Pt", 12.251, 8.516, 8.307], ["Al", 8.706, 4.887, 8.424], ["Al", 7.256, 7.33, 8.427], ["Al", 16.786, 10.039, 8.525], ["Pt", 9.771, 11.149, 8.6], ["Al", 7.099, 2.682, 8.644], ["Al", 4.479, 3.223, 8.673], ["Pt", 18.829, 11.773, 8.728], ["Al", 5.315, 13.69, 8.746], ["Al", 13.767, 6.323, 8.807], ["Pt", 5.358, 0.846, 8.953], ["Al", 8.175, 13.197, 8.966], ["Pt", 12.102, 4.335, 9.018], ["Pt", 3.162, 7.857, 9.022], ["Al", 5.191, 9.613, 9.116], ["Al", 11.084, 6.554, 9.198], ["Al", 10.175, 2.635, 9.213], ["Al", 16.532, 5.968, 9.546], ["Pt", 11.026, 0.29, 9.685], ["Al", 10.975, 13.022, 9.745], ["Al", 7.963, 9.651, 9.755], ["Al", 12.861, 2.106, 9.906], ["Al", 4.267, 5.711, 9.994], ["Pt", 2.51, 3.751, 10.047], ["Al", 10.651, 9.224, 10.154], ["Al", 14.02, 12.864, 10.22], ["Pt", 15.122, 10.655, 10.267], ["Pt", 8.933, 7.228, 10.291], ["Al", 0.806, 1.914, 10.377], ["Al", 17.011, 12.392, 10.412], ["Al", 7.066, 5.364, 10.528], ["Al", 13.456, 8.723, 10.545], ["Al", 3.684, 1.515, 10.756], ["Pt", 6.599, 13.989, 10.863], ["Al", 16.436, 8.468, 10.905], ["Pt", 8.296, 3.179, 10.915], ["Al", 4.81, 12.061, 10.97], ["Al", 10.088, 4.918, 10.986], ["Pt", 14.696, 6.56, 11.166], ["Al", 6.556, 1.299, 11.184], ["Al", 12.974, 4.674, 11.365], ["Al", 4.215, 8.145, 11.433], ["Pt", 6.085, 9.925, 11.479], ["Al", 7.686, 11.867, 11.547], ["Al", 9.396, 0.971, 11.613], ["Pt", 12.263, 13.375, 11.791], ["Al", 15.809, 4.323, 11.856], ["Pt", 14.065, 2.416, 11.986], ["Al", 10.621, 11.472, 12.039], ["Al", 12.27, 0.506, 12.068], ["Al", 7.199, 7.739, 12.095], ["Pt", 5.359, 5.949, 12.226], ["Al", 13.488, 11.107, 12.278], ["Al", 3.63, 4.03, 12.319], ["Pt", 11.753, 9.29, 12.428], ["Al", 10.043, 7.411, 12.572], ["Al", 0.156, 0.2, 12.606], ["Al", 16.29, 10.798, 12.645], ["Pt", 18.086, 12.647, 12.691], ["Al", 6.543, 3.713, 12.782], ["Al", 12.936, 7.099, 12.972], ["Pt", 4.81, 1.848, 12.98], ["Al", 7.726, 14.264, 13.147], ["Pt", 11.217, 5.197, 13.186], ["Pt", 17.532, 8.66, 13.237], ["Al", 4.27, 10.464, 13.249], ["Al", 9.435, 3.346, 13.264], ["Al", 15.819, 6.774, 13.439], ["Al", 10.575, 13.958, 13.603], ["Pt", 8.877, 12.043, 13.731], ["Al", 12.351, 2.977, 13.762], ["Al", 7.138, 10.159, 13.805], ["Pt", 10.574, 1.145, 13.871], ["Al", 3.613, 6.472, 13.962], ["Al", 13.453, 13.602, 14.025], ["Pt", 1.899, 4.576, 14.125], ["Al", 15.216, 2.672, 14.25], ["Al", 10.048, 9.826, 14.291], ["Pt", 8.308, 7.969, 14.382], ["Al", 16.346, 13.26, 14.448], ["Al", 6.56, 6.106, 14.483], ["Pt", 14.626, 11.377, 14.537], ["Al", 12.896, 9.501, 14.719], ["Al", 3.032, 2.368, 14.738], ["Pt", 1.324, 0.464, 14.881], ["Al", 4.215, 12.919, 14.947], ["Al", 9.458, 5.764, 14.957], ["Pt", 7.706, 3.894, 15.051], ["Al", 15.824, 9.181, 15.089], ["Al", 5.972, 2.039, 15.233], ["Pt", 14.085, 7.297, 15.251], ["Al", 12.338, 5.448, 15.443], ["Al", 7.147, 12.591, 15.53], ["Pt", 5.378, 10.727, 15.555]], "upper_crystal": {"fills_the_heights_above_A": 15.615, "vectors_A": [[15.0562, 0.0, 0.0], [4.6327, 14.3258, 0.0], [6.3699, 3.4176, 0.2387]], "atoms_A": [["Al", -0.413, -1.399, 14.958], ["Al", -2.729, 3.002, 13.765], ["Pt", 0.745, -3.599, 15.555]]}}, "run_times": ["r²SCAN relaxation of the bulk, in our DFT code (3 atoms): 8 s on one H100.", "search for the boundary's low forms, on the learned potentials NEP89, PET-MAD-XS and PET-MAD, 5 runs: 9,200 to 9,272 s each on 32 vCPUs (AMD EPYC, Intel Xeon).", "anneals by molecular dynamics, and relaxations with a learned potential, and not DFT, 3 runs (390 to 420 atoms): 572 to 732 s each on one shared H100.", "r²SCAN relaxation of a form of the boundary, in our DFT code, 27 runs (390 to 420 atoms): 15 to 37 s each on one H100.", "r²SCAN single points of the grains' perfect crystals, in our DFT code, 2 runs (3 atoms): 7 to 14 s each on one H100.", "r²SCAN single point of the bicrystal, in our DFT code, 2 runs (393 to 408 atoms): 138 s each on one H100.", "PBEsol relaxation of the bulk, in our DFT code (3 atoms): 13 s on 16 vCPUs (Intel Xeon).", "PBEsol single point of the bicrystal, in our DFT code (393 atoms): 24 s on one H100.", "PBEsol single points of the grains' perfect crystals, in our DFT code (3 atoms): 33 s on 16 vCPUs (Intel Xeon 6975P-C).", "RPBE relaxation of the bulk, in our DFT code (3 atoms): 11 s on 16 vCPUs (AMD EPYC).", "RPBE single point of the bicrystal, in our DFT code (393 atoms): 26 s on one H100.", "RPBE single points of the grains' perfect crystals, in our DFT code (3 atoms): 32 s on 16 vCPUs (AMD EPYC 9755).", "r²SCAN transmission in our DFT code, 2 runs (578 to 586 atoms): 1,515 to 1,554 s each on one H100.", "PBEsol transmission in our DFT code (578 atoms): 515 s on one H100.", "LAK transmission in our DFT code (578 atoms): 1,548 s on one H100.", "PBEsol+SOC transmission in our DFT code (578 atoms): 4,532 s on one H100."]}